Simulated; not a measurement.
{"series": "Rh(CH2CHCCH2)(Cp)* → Rh(Cp)* + CH2CHCCH2* (Cp is cyclopentadienyl, C5H5), on the clean faces of conductors", "what_changes": "the face", "about": "These values are gathered from the members' own records, and the series may have further members that aren't given here. A pair of members is compared in the methods that have both. The methods disagree on it if two put it in opposite orders, each by more than any stated margin, and it's otherwise too close to tell if one is within that margin. Signs are counted likewise. A percentage is null where the mean size is within the margin. Agreement between methods doesn't show that they're right.", "quantities": [{"quantity": "the reaction's energy, in eV", "methods_and_checks": ["Plane-wave PAW DFT. rev-vdW-DF2 made the structures and vibrations, from starts that learned potentials proposed, and r²SCAN+rVV10, optB88-vdW and RPBE are single points on those structures. optB88-vdW is close kin to rev-vdW-DF2, so their agreement shows little, and RPBE has no dispersion, so it binds large fragments too weakly. A star marks what is adsorbed. Each fragment is alone in its cell on a clean face, where a film that grows is crowded and rough. Energies are electronic, with no zero-point energy unless they say so. Against 9 binding energies of H, O and small molecules on Ru, Rh and Ir, derived from measurements, the mean absolute error was 0.33 eV (29% of the mean size) in rev-vdW-DF2, 0.49 (43%) in r²SCAN+rVV10, 0.33 (29%) in optB88-vdW and 0.29 (25%) in RPBE. In rev-vdW-DF2, all of them were too strong. RPBE's error is mostly that of NH₃ and two alkanes, which it binds too weakly or not at all. In rev-vdW-DF2, 7 differences between them of over 0.2 eV (0.61 on average) were 25% off, and 100% had the right sign. So rev-vdW-DF2 missed our pass mark (0.2 eV and 25%, with differences under 50% off and 85% right in sign). Trends between faces are barely tested. No measured case had a halogen, a precursor or a large ligand, or was on Mo or a compound. In all 26 whole reactions that were checked against tabulated enthalpies (of metal halides, carbonyls and RuO₄), all four methods put the way from the gaseous precursor to the film too far uphill, by a mean 1.6 to 1.9 eV a molecule (47% to 57% of the mean size). Their spread doesn't show this error, and how it's shared among the steps is unknown."], "members": [{"member": "Rh(111)", "rev-vdW-DF2": 0.05, "r²SCAN+rVV10": -0.02, "optB88-vdW": 0.06, "RPBE": -0.19}, {"member": "Rh(211)", "note": "Rh(Cp)* has a ring that lies on the slab, and holds its Rh by only one carbon, so it's well on the way to splitting.", "rev-vdW-DF2": -0.17, "r²SCAN+rVV10": -0.21, "optB88-vdW": -0.19, "RPBE": -0.14}], "agreement": {"margin": 0.05, "all methods but RPBE": {"on_each_member's_sign": {"agree": 1, "disagree": 0, "too_close_to_tell": 1}, "on_each_pair's_order": {"agree": 1, "disagree": 0}}, "all methods": {"on_each_member's_sign": {"agree": 1, "disagree": 1}, "on_each_pair's_order": {"agree": 0, "disagree": 0, "too_close_to_tell": 1}}, "r²SCAN+rVV10 against rev-vdW-DF2": {"on_each_member's_sign": {"agree": 1, "disagree": 0, "too_close_to_tell": 1}, "on_each_pair's_order": {"agree": 1, "disagree": 0}, "mean_difference": -0.055, "mean_absolute_difference_as_percent_of_the_mean_size": 50.0, "mean_absolute_difference_in_changes_between_members_as_percent_of_their_mean_size": 13.6}, "optB88-vdW against rev-vdW-DF2": {"on_each_member's_sign": {"agree": 1, "disagree": 0, "too_close_to_tell": 1}, "on_each_pair's_order": {"agree": 1, "disagree": 0}, "mean_difference": -0.005, "mean_absolute_difference_as_percent_of_the_mean_size": 13.6, "mean_absolute_difference_in_changes_between_members_as_percent_of_their_mean_size": 13.6}, "RPBE against rev-vdW-DF2": {"on_each_member's_sign": {"agree": 1, "disagree": 0, "too_close_to_tell": 1}, "on_each_pair's_order": {"agree": 0, "disagree": 0, "too_close_to_tell": 1}, "mean_difference": -0.105, "mean_absolute_difference_as_percent_of_the_mean_size": 122.7, "mean_absolute_difference_in_changes_between_members_as_percent_of_their_mean_size": 122.7}}}, {"quantity": "the barrier, as the rise from the reactants to the highest of them, the top and the products, in eV", "methods_and_checks": ["Plane-wave PAW DFT. rev-vdW-DF2 made the structures and vibrations, from starts that learned potentials proposed, and r²SCAN+rVV10, optB88-vdW and RPBE are single points on those structures. optB88-vdW is close kin to rev-vdW-DF2, so their agreement shows little, and RPBE has no dispersion, so it binds large fragments too weakly. A star marks what is adsorbed. Each fragment is alone in its cell on a clean face, where a film that grows is crowded and rough. Energies are electronic, with no zero-point energy unless they say so. Against 15 barriers of small molecules on Ru, Rh, Ir and NiAl, derived from measurements (three are those of functionals that match molecular beams, one of them RPBE), the mean absolute error was 0.41 eV (46% of the mean size) in rev-vdW-DF2, 0.50 (55%) in r²SCAN+rVV10, 0.35 (39%) in optB88-vdW and 0.16 (18%) in RPBE. On average rev-vdW-DF2 put the 7 from the gas 0.56 eV (77%) too low, the 5 splittings on the surface 0.29 eV (31%) too low and the 3 recombinations 0.28 eV (22%) too high. In rev-vdW-DF2, 29 differences between them of over 0.2 eV (0.87 on average) were 58% off, and 86% had the right sign. So rev-vdW-DF2 missed our pass mark (0.2 eV and 25%, with differences under 50% off and 85% right in sign). RPBE met it. Trends between faces are barely tested. No measured case had a halogen, a precursor or a large ligand, or was on Mo or a silicide. In all 26 whole reactions that were checked against tabulated enthalpies (of metal halides, carbonyls and RuO₄), all four methods put the way from the gaseous precursor to the film too far uphill, by a mean 1.6 to 1.9 eV a molecule (47% to 57% of the mean size). Their spread doesn't show this error, and how it's shared among the steps is unknown."], "members": [{"member": "Rh(111)", "rev-vdW-DF2": 0.11, "r²SCAN+rVV10": 0.09, "optB88-vdW": 0.1, "RPBE": 0.08}, {"member": "Rh(211)", "note": "Rh(Cp)* has a ring that lies on the slab, and holds its Rh by only one carbon, so it's well on the way to splitting.", "rev-vdW-DF2": 0.06, "r²SCAN+rVV10": 0.07, "optB88-vdW": 0.03, "RPBE": 0.05}], "agreement": {"margin": 0.05, "all methods but RPBE": {"on_each_member's_sign": {"agree": 1, "disagree": 0, "too_close_to_tell": 1}, "on_each_pair's_order": {"agree": 0, "disagree": 0, "too_close_to_tell": 1}}, "all methods": {"on_each_member's_sign": {"agree": 1, "disagree": 0, "too_close_to_tell": 1}, "on_each_pair's_order": {"agree": 0, "disagree": 0, "too_close_to_tell": 1}}, "r²SCAN+rVV10 against rev-vdW-DF2": {"on_each_member's_sign": {"agree": 2, "disagree": 0}, "on_each_pair's_order": {"agree": 0, "disagree": 0, "too_close_to_tell": 1}, "mean_difference": -0.005, "mean_absolute_difference_as_percent_of_the_mean_size": 17.6, "mean_absolute_difference_in_changes_between_members_as_percent_of_their_mean_size": null}, "optB88-vdW against rev-vdW-DF2": {"on_each_member's_sign": {"agree": 1, "disagree": 0, "too_close_to_tell": 1}, "on_each_pair's_order": {"agree": 0, "disagree": 0, "too_close_to_tell": 1}, "mean_difference": -0.02, "mean_absolute_difference_as_percent_of_the_mean_size": 23.5, "mean_absolute_difference_in_changes_between_members_as_percent_of_their_mean_size": null}, "RPBE against rev-vdW-DF2": {"on_each_member's_sign": {"agree": 1, "disagree": 0, "too_close_to_tell": 1}, "on_each_pair's_order": {"agree": 0, "disagree": 0, "too_close_to_tell": 1}, "mean_difference": -0.02, "mean_absolute_difference_as_percent_of_the_mean_size": 23.5, "mean_absolute_difference_in_changes_between_members_as_percent_of_their_mean_size": null}}}]}